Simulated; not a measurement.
{"formula": "NiCr2S4", "space_group": "C2/m", "property": "Raman spectrum", "method": {"name": "harmonic modes at Γ, from force constants by displacements in r²SCAN", "program": "The DFT code, with our own scripts for the modes and their symmetries", "known_error": "In our tests on 11 magnets with a gap, ten of them with a U, half of 62 measured Raman lines were met within 1.2%, and nine in ten within 3.8%."}, "notes": ["Only a few kinds of bond are examined in naming a mode's motion, so it may also stretch others.", "Scattering by magnons is left out.", "The remaining notes are on the crystal's structure and ground state.", "A real form can lie above another if it is made at high pressure or temperature. DFT can also misrank two forms, as r²SCAN puts rutile above anatase, and hcp Co above bcc.", "A non-collinear magnetic order, of which none was calculated, may be lower.", "r²SCAN's large moments can open a gap in a chalcogenide or pnictide of Fe, Co or Ni that is really a metal, as FeSe is, though a real gap may also be over twice as wide.", "r²SCAN can choose the wrong magnetic order, or give one to a crystal that really has none."], "caution": "The crystal's structure or ground state is in some doubt; see the notes after the results.", "structure": {"cell": {"a": 12.468, "b": 3.445, "c": 5.898, "beta": 116.99}, "sites": [["Ni", "2a", 0, 0, 0], ["Cr", "4i", 0.262, 0, 0.2818], ["S", "4i", 0.1208, 0, 0.4474], ["S", "4i", 0.3656, 0, 0.0214]], "relaxed_in": "r²SCAN", "starting_structure": "a measured one from the Crystallography Open Database"}, "values": {"lines_allowed_by_symmetry": 9, "strongest_line_cm-1": null, "strongest_line_percent_of_area": null, "strongest_line_efficiency_1e-9_per_cm_per_sr": null, "total_efficiency_1e-9_per_cm_per_sr": null, "lines": [{"frequency_cm-1": 153, "symmetry": "Bg", "kinetic_energy_and_motion": "Cr 71%, S 29%"}, {"frequency_cm-1": 180, "symmetry": "Ag", "kinetic_energy_and_motion": "Cr 53%, S 47%"}, {"frequency_cm-1": 202, "symmetry": "Ag", "kinetic_energy_and_motion": "Cr 68%, S 32%"}, {"frequency_cm-1": 240, "symmetry": "Bg", "kinetic_energy_and_motion": "S 97%"}, {"frequency_cm-1": 274, "symmetry": "Ag", "kinetic_energy_and_motion": "S 80%, Cr 20%"}, {"frequency_cm-1": 300, "symmetry": "Ag", "kinetic_energy_and_motion": "S 81%, Cr 19%; stretches Cr–S"}, {"frequency_cm-1": 315, "symmetry": "Bg", "kinetic_energy_and_motion": "S 74%, Cr 26%; stretches Cr–S"}, {"frequency_cm-1": 340, "symmetry": "Ag", "kinetic_energy_and_motion": "S 78%, Cr 22%; stretches Cr–S"}, {"frequency_cm-1": 368, "symmetry": "Ag", "kinetic_energy_and_motion": "S 82%, Cr 18%; stretches Cr–S"}], "optical_modes_by_where_symmetry_allows_them": {"Raman": "6Ag + 3Bg", "infrared": "3Au + 6Bu"}}, "ground_state": {"method": "r²SCAN", "program": "dft", "energy_above_hull_meV_per_atom": 10, "magnetic_order": "antiferromagnetic", "kind_of_order_is_decided_in_this_method": false}, "notes_on_the_results": {"notes": ["The lines' areas aren't calculated. The DFT code gives a magnet's only in a GGA, and in PBEsol without a U this one has no gap, or almost none.", "A separate calculation of its harmonic spectrum, by frozen waves, found no imaginary mode at its own wavevectors.", "The remaining notes are on the crystal's structure and ground state.", "The crystal lies 10 meV per atom above another structure of this formula, one from our own calculations in space group I4_1md.", "The magnetic order is undecided, since the lowest states are too close to rank with confidence."]}, "run_times": {"this_property": ["r²SCAN finite-difference Γ-point phonons with their ground state (14 atoms, 225 k-points, spin-polarised): 6.2 min on 16 vCPUs (Intel Xeon).", "PBEsol single point (14 atoms, 48 k-points, spin-polarised): 12 s on 4 vCPUs (Intel Xeon).", "Together these used 1.7 vCPU-hours."]}}